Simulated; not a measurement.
{"formula": "K2Ni3S4", "space_group": "Fddd", "property": "Seebeck coefficient against doping and temperature", "of": {"carriers": "electrons"}, "method": {"name": "Boltzmann equation at a constant relaxation time, on HSE06's bands with spin–orbit coupling, as our own script fitted them to its levels and r²SCAN's", "program": "The DFT code and BoltzTraP2 26.3.1", "known_error": "In our tests on 16 doped crystals with gaps under 1 eV in r²SCAN, it missed 66 measured coefficients by 20 μV/K in the median, and nine in ten by under 70. Our checks add no k-points between the lines that a note describes, so a value can occasionally be off by several times what they show, above all where many bands cross near an edge, as in a supercell."}, "notes": ["Each mass is that of one parabolic band with as many electrons and the same conductivity or Seebeck coefficient.", "The values without an axis are for grains of all orientations side by side.", "While one sign of carrier conducts, the coefficient depends on how the relaxation time changes with energy, and not on its length. The second set of values has scattering in proportion to the density of states, which in doped crystals missed measurements by more, nearly always falling short, and sometimes had the wrong sign.", "The highest power factor is sought among the dopings of 10¹⁷ to 10²¹ per cm³ that give the coefficient the carriers' own sign, and leave the Fermi level within 0.5 eV of the gap.", "Doping only moves the Fermi level in the static crystal's bands, which is crude at 10²¹ per cm³. Phonon drag and polarons are left out, and whether the crystal can be so doped or so heated isn't calculated."], "values": {"net_doping_per_cm3": [1e+18, 1e+19, 1e+20, 1e+21], "seebeck_coefficient_microvolt_per_K": {"300 K": [-659, -461, -268, -94], "600 K": [-732, -534, -336, -142], "900 K": [-763, -565, -366, -168]}, "seebeck_coefficient_with_scattering_by_density_of_states_microvolt_per_K": {"300 K": [-605, -407, -218, -78], "600 K": [-697, -499, -303, -118], "900 K": [-735, -536, -338, -142]}, "seebeck_coefficient_by_axis_microvolt_per_K": {"a": {"300 K": [-668, -470, -278, -105], "600 K": [-742, -544, -346, -149], "900 K": [-771, -573, -374, -174]}, "b": {"300 K": [-654, -456, -261, -87], "600 K": [-724, -526, -328, -134], "900 K": [-756, -557, -359, -161]}, "c": {"300 K": [-659, -461, -267, -92], "600 K": [-732, -534, -336, -144], "900 K": [-764, -566, -368, -169]}}, "conductivity_over_relaxation_time_1e18_per_ohm_m_s": {"300 K": [0.023, 0.23, 2.3, 21], "600 K": [0.021, 0.21, 2.1, 19], "900 K": [0.018, 0.18, 1.7, 16]}, "conductivity_over_relaxation_time_by_axis_1e18_per_ohm_m_s": {"a": {"300 K": [0.02, 0.2, 2.0, 20], "600 K": [0.019, 0.19, 1.9, 19], "900 K": [0.017, 0.17, 1.7, 16]}, "b": {"300 K": [0.03, 0.3, 3.0, 26], "600 K": [0.025, 0.25, 2.5, 22], "900 K": [0.021, 0.2, 2.0, 18]}, "c": {"300 K": [0.02, 0.2, 2.0, 18], "600 K": [0.018, 0.18, 1.8, 16], "900 K": [0.015, 0.15, 1.5, 14]}}, "fermi_level_above_the_conduction_band_bottom_eV": {"300 K": [-0.13, -0.07, -0.01, 0.09], "600 K": [-0.32, -0.2, -0.08, 0.07], "900 K": [-0.53, -0.35, -0.17, 0.03]}, "conductivity_mass_in_electron_masses": {"300 K": [1.2, 1.2, 1.2, 1.3], "600 K": [1.4, 1.4, 1.4, 1.5], "900 K": [1.6, 1.6, 1.6, 1.8]}, "seebeck_mass_in_electron_masses": {"300 K": [3.6, 3.6, 3.6, 3.4], "600 K": [3.2, 3.2, 3.1, 2.8], "900 K": [2.7, 2.7, 2.7, 2.4]}, "highest_power_factor_over_relaxation_time_1e10_W_per_m_K2_s": {"300 K": 23, "600 K": 40, "900 K": 46}, "doping_at_that_power_factor_per_cm3": {"300 K": 4e+20, "600 K": 7e+20, "900 K": 8e+20}, "seebeck_coefficient_at_that_power_factor_microvolt_per_K": {"300 K": -152, "600 K": -177, "900 K": -188}, "gap_of_these_bands_eV": 2.2}, "structure": {"origin_choice": 2, "cell": {"a": 5.717, "b": 10.016, "c": 26.219}, "sites": [["K", "16g", 0.125, 0.125, 0.5458], ["Ni", "8a", 0.125, 0.125, 0.125], ["Ni", "16g", 0.125, 0.125, 0.3744], ["S", "32h", 0.121, 0.2912, 0.0699]], "relaxed_in": "r²SCAN", "starting_structure": "a measured one from the Crystallography Open Database"}, "ground_state": {"method": "r²SCAN", "program": "dft", "energy_above_hull_meV_per_atom": 0, "magnetic_order": "none"}, "notes_on_the_results": {"notes": ["The bands are r²SCAN's, corrected by a fit to HSE06's own levels at 48 k-points. Near the edges the fit misses a point that is left out of it by about 7 meV, on average.", "The bands have a gap of 2.20 eV, against a gap of 0.98 eV in r²SCAN with spin–orbit coupling.", "The sums count the calculated bands' states within 1.2 eV of the band edges, with BoltzTraP2's limit on the Fermi function's argument (fd._FD_XMAX) set to 60. For the second set, our script finds the mean squared velocity at each energy in bins of 0.005 meV, on up to eight randomly shifted k-meshes.", "BoltzTraP2 interpolated the bands from 1,229 k-points that symmetry leaves distinct, and misses further points near the edges by about 1 meV. The crystal's lattice planes lie up to 13.1 Å apart, so each k-point near a band edge was put on a line of 16 across the zone, at right angles to those planes. As a check, the sums were repeated with lines of half as many, and with a Fourier series that is smoother from one line to the next, each time with other random shifts. That changes the given tables of Seebeck coefficients and conductivities by 2% or less, with a coefficient's size taken as at least 86 μV/K and at most 500.", "The remaining notes are on the crystal's structure and ground state.", "At its size, the gap in r²SCAN is typically 20 to 40% too narrow, by our tests, and can be under half the real one."]}, "run_times": {"this_property": ["r²SCAN+SOC single point with band energies, 8 runs (18 atoms, 75 k-points): from 23 s (bands at 19 k-points) to 71 s (bands at 80 k-points) on 16 vCPUs (AMD EPYC), summing to 5.6 min.", "Gaussian-process model of a hybrid's correction to the bands, 4 runs: 1 to 3 s each on 4 vCPUs, summing to 8 s.", "HSE06+SOC single point with band energies, 6 runs (18 atoms, 12 k-points, light settings): from 75 s (bands at 6 k-points) to 1.9 min (bands at 9 k-points) on 32 vCPUs, summing to 9.1 min.", "r²SCAN+SOC single point with band energies, 12 runs (18 atoms, 75 k-points): from 49 s to 10 min (both of those: bands at 76 k-points) on 16 vCPUs (Intel Xeon), summing to 34 min.", "BoltzTraP2, band interpolation and Boltzmann transport, 3 runs (18 atoms, 16 bands): from 16 s (645 irreducible k-points) to 27 s (1,229 irreducible k-points) on 4 vCPUs (AMD EPYC), summing to 70 s.", "Together these used 15 vCPU-hours."]}}